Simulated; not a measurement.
{"formula": "LiSO3F", "space_group": "C2/m", "property": "band gap", "method": {"name": "HSE06, without phonons or spin–orbit coupling, but for the values that name the coupling", "program": "dft"}, "values": {"band_gap_eV": 8.18, "gap_type": "direct", "valence_top_at": "Γ", "conduction_bottom_at": "Γ", "least_direct_gap_eV": 8.18, "band_gap_with_spin_orbit_eV": 8.18}, "structure": {"cell": {"a": 8.436, "b": 7.458, "c": 4.649, "beta": 92.42}, "sites": [["Li", "4g", 0, 0.1929, 0], ["S", "4i", 0.2915, 0, 0.2948], ["O", "4i", 0.1248, 0, 0.1994], ["O", "8j", 0.1267, 0.3361, 0.7642], ["F", "4i", 0.2839, 0, 0.6321]], "relaxed_in": "r²SCAN+rVV10", "starting_structure": "a measured one from the Crystallography Open Database"}, "ground_state": {"method": "r²SCAN+rVV10", "program": "dft", "energy_above_hull_meV_per_atom": 0, "band_gap_eV": 6.83, "magnetic_order": "none"}, "notes_on_the_results": {"notes": ["Spin–orbit coupling doesn't change the gap in r²SCAN on this structure, and so is taken not to change HSE06's.", "The remaining notes are on the crystal's structure and ground state.", "Its volume ends 10% smaller and its cell's c ends 7% shorter than in the measured structure from which it began. The calculation leaves out thermal and zero-point expansion."], "on_the_method": {"known_error": "In our tests on 19 crystals other than halides to which it gave over 6 eV, HSE06 missed the measured gap, mostly an edge of absorption, by 0.65 eV on average, and was usually too narrow."}}, "run_times": {"this_property": ["HSE06 single point with band energies (12 atoms, 36 k-points, bands at 4 k-points): 7 s on 16 vCPUs (AMD EPYC).", "r²SCAN single point, 2 runs (12 atoms): 6 s (64 k-points) and 13 s (288 k-points) on 4 vCPUs (AMD EPYC).", "r²SCAN single point with band energies (12 atoms, 64 k-points, bands at 129 k-points): 7 s on 16 vCPUs (AMD EPYC).", "r²SCAN single point with band energies (12 atoms, 64 k-points, bands at 5 k-points): 6 s on 4 vCPUs (AMD EPYC).", "r²SCAN+SOC single point with band energies (12 atoms, 64 k-points, with a search for the band edges over many further k-points): 7 s on 16 vCPUs (AMD EPYC).", "Together these used 7.3 vCPU-minutes.", "Of these, the runs added for a study of the band edges with spin–orbit coupling (methods run: r²SCAN, r²SCAN+SOC) used 5.4 vCPU-minutes.", "A calculation may also rest on runs that weren't added for it."]}}